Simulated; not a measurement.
{"formula": "BaSi2O5", "space_group": "Pnma", "property": "quasiparticle band gap", "method": {"name": "G₀W₀ from r²SCAN, without phonons or spin–orbit coupling, but for the values that name the coupling", "program": "dft", "known_error": "In our tests on 11 crystals to which it gave over 7 eV, G₀W₀ from r²SCAN missed the measured band gap by 0.45 eV on average and by up to 0.9, and was too wide in all five oxides and too narrow in three of four fluorides."}, "notes": ["Those differ slightly, which adds to the error of any difference between the runs, and can by itself fail a check.", "For the gap with spin–orbit coupling, each band edge is moved as the coupling moves it in r²SCAN.", "Excitons absorb light below this gap: by some tens of meV in a covalent semiconductor, by up to several tenths of an eV in an oxide, and by 1 to 4 eV where molecular ions or separate groups, such as NO₂⁻ or VO₄³⁻, hold them.", "The DFT code gives the quasiparticle levels, and our own scripts extrapolate them in plane waves and k-points and interpolate them onto a denser mesh of k-points.", "Coordinates of k are in the reciprocal axes of the conventional cell."], "values": {"band_gap_eV": 8.0, "gap_type": "indirect", "valence_top_at": "zone-boundary point k = (0, 0.5, 0)", "conduction_bottom_at": "Γ", "least_direct_gap_eV": 8.17, "least_direct_gap_at": "Γ", "numerical_error_eV": 0.1, "quasiparticle_weight_at_valence_top": 0.8, "quasiparticle_weight_at_conduction_bottom": 0.87, "gap_between_the_same_states_in_r²SCAN_eV": 5.5, "gap_between_the_same_states_with_bare_exchange_eV": 14.7, "band_gap_with_spin_orbit_eV": 8.0, "least_direct_gap_with_spin_orbit_eV": 8.17}, "structure": {"cell": {"a": 13.56, "b": 7.699, "c": 4.632}, "sites": [["Ba", "4c", 0.0437, 0.25, 0.2155], ["Si", "8d", 0.1834, 0.5481, 0.6378], ["O", "4c", 0.3383, 0.25, 0.0446], ["O", "8d", 0.0865, 0.0374, 0.7618], ["O", "8d", 0.219, 0.0541, 0.3458]], "relaxed_in": "r²SCAN", "starting_structure": "a measured one from the Crystallography Open Database"}, "ground_state": {"method": "r²SCAN", "program": "dft", "energy_above_hull_meV_per_atom": 0, "band_gap_eV": 5.5, "magnetic_order": "none"}, "notes_on_the_results": {"notes": ["On 16 k-points, with the screening and the empty bands cut off at 100 eV, G₀W₀'s gap is an unconverged 7.37 eV. Extrapolating the mesh, from 6 and 16 points, changes that by 0.00 eV. Extrapolating the basis, by runs with harder PAW files and cutoffs of up to 260 eV on a coarser mesh, and by a remainder that is fitted to higher cutoffs in small cells, changes it by +0.64 eV. The numerical error is about ±0.10 eV, mostly from the basis.", "Leaving out phonons usually makes so wide a gap wider than the real one, but G₀W₀ itself can fall short here, and the two errors then partly cancel: against measured gaps with the phonons' narrowing removed, G₀W₀ from r²SCAN was 0.3 eV too narrow in MgO and 0.9 in LiF.", "Spin–orbit coupling changes r²SCAN's gap by under 0.02 eV."]}, "run_times": {"this_property": ["G₀W₀@r²SCAN quasiparticle energies with their ground state, 2 runs (32 atoms, 1,194 bands, 100 eV screening cutoff): 33 s (2 k-points) and 85 s (6 k-points) on 4 vCPUs (AMD EPYC).", "G₀W₀@r²SCAN quasiparticle energies with their ground state (32 atoms, 16 k-points, 1,194 bands, 100 eV screening cutoff): 72 s on 16 vCPUs (AMD EPYC).", "G₀W₀@r²SCAN quasiparticle energies with their ground state, 2 runs (32 atoms, 2 k-points): 2.8 min (1,278 bands, 105 eV screening cutoff) and 9.6 min (2,424 bands, 165 eV screening cutoff) on 16 vCPUs (AMD EPYC).", "G₀W₀@r²SCAN quasiparticle energies with their ground state (32 atoms, 2 k-points, 4,700 bands, 260 eV screening cutoff): 19 min on 60 vCPUs (Intel Xeon).", "r²SCAN single point with band energies, 2 runs (32 atoms, 24 k-points): 16 s (bands at 1 k-point) and 20 s (bands at 3 k-points) on 4 vCPUs (AMD EPYC).", "r²SCAN+SOC single point with band energies (32 atoms, 24 k-points, with a search for the band edges over many further k-points): 41 s on 16 vCPUs (AMD EPYC).", "Together these used 23 vCPU-hours."]}}